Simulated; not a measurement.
{"formula": "RbAg2PSe3S", "space_group": "Cm", "property": "spin–orbit splittings at the band edges", "method": {"name": "r²SCAN with spin–orbit coupling", "program": "dft", "known_error": "In our tests on 11 semiconductors with no atom heavier than tellurium, r²SCAN's split-off energies were typically 5% under the measured ones (in Carrier and Wei, arXiv:cond-mat/0403409), while its gaps are usually too narrow, and its spin splittings have had only one test against measurement (Sakano et al., arXiv:1205.3005)."}, "notes": ["The bands, and so the gap, were made self-consistent with spin–orbit coupling, with no atom moved.", "Coordinates of k are in the reciprocal axes of the conventional cell.", "The remaining notes are on the crystal's structure and ground state.", "r²SCAN+rVV10 puts Cu's and Ag's filled d levels too high, so such a compound's gap is typically 0.6 to 1.1 eV too narrow, and can close."], "caution": "The crystal's structure or ground state is in some doubt; see the notes after the results.", "structure": {"cell": {"a": 8.505, "b": 9.726, "c": 6.237, "beta": 129.24}, "sites": [["Rb", "2a", 0, 0, 0], ["Ag", "4b", 0.0597, 0.2513, 0.5911], ["P", "2a", 0.5379, 0, 0.0799], ["Se", "2a", 0.2264, 0, 0.6756], ["Se", "4b", 0.1946, 0.3118, 0.1011], ["S", "2a", 0.5324, 0, 0.4035]], "relaxed_in": "r²SCAN+rVV10", "starting_structure": "a calculated one from the Open Quantum Materials Database"}, "values": {"r²SCAN_gap_without_the_coupling_eV": 1.05, "r²SCAN_gap_with_the_coupling_eV": 1.05, "valence_top_at": "zone-boundary point k = (1, 0, −0.5)", "conduction_bottom_at": "Γ", "valence_spin_splitting_meV": 0, "valence_spin_splitting_coefficient_α_eV_Å": 0.12, "conduction_spin_splitting_meV": 0, "conduction_spin_splitting_coefficient_α_eV_Å": 0.11}, "ground_state": {"method": "r²SCAN+rVV10", "program": "dft", "energy_above_hull_meV_per_atom": 13, "magnetic_order": "none"}, "notes_on_the_results": {"notes": ["Without the coupling, neither edge is a threefold level that lies clear of the other bands, so no split-off energy is given.", "Spins at the valence edge: the band's two branches lie within 1 meV of each other. Near the zone-boundary point k = (1, 0, −0.5) they part by 2αk, with a linear coefficient α of 0.12 eV Å roughly along [2 0 3], 0.07 along [0 1 0], and next to nothing at right angles to both. The spins turn the opposite way to k as k goes round the point, in Dresselhaus's pattern. Their component along any one axis makes up at most 73% of their squared length, with each direction of k weighted by its splitting squared. Rashba's pattern makes up 5% of the spins' squared length, with the same weights.", "Spins at the conduction edge: the band's two branches lie within 1 meV of each other. Near Γ they part by 2αk, with a linear coefficient α of 0.11 eV Å along [1 0 1], 0.05 along [0 1 0], and next to nothing at right angles to both. The spins mix Rashba's pattern with Dresselhaus's. Their component along any one axis makes up at most 81% of their squared length, with each direction of k weighted by its splitting squared. Rashba's pattern makes up 67% of the spins' squared length, with the same weights.", "The remaining notes are on the crystal's structure and ground state.", "The crystal's relaxation moved far from the starting structure."]}, "run_times": {"this_property": ["r²SCAN single point, 2 runs (8 atoms): 8 s (48 k-points) and 25 s (192 k-points) on 4 vCPUs (Intel Xeon).", "r²SCAN single point with band energies, 2 runs (8 atoms, 48 k-points): 14 s (bands at 10 k-points) and 32 s (bands at 89 k-points) on 4 vCPUs (Intel Xeon).", "r²SCAN+SOC single point with band energies (8 atoms, 48 k-points, with a search for the band edges over many further k-points): 54 s on 16 vCPUs (Intel Xeon).", "Together these used 20 vCPU-minutes."]}}